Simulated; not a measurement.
{"formula": "LiBr", "space_group": "Fm-3m", "property": "an insulator's optical gap, which is its quasiparticle gap less the exciton's binding", "method": {"name": "G₀W₀ with the Bethe–Salpeter equation, starting from the crystal as relaxed in r²SCAN", "program": "dft", "as_run": ["Optical gap by G₀W₀ and the Bethe–Salpeter equation, in the DFT code, from r²SCAN's states on its structure from r²SCAN. Spin–orbit coupling, phonons and the ions' screening are left out."], "by_quantity": ["optical gap: G₀W₀ and the Bethe–Salpeter equation, for the lowest exciton, which may be dark or indirect"], "in_general": "The lowest singlet exciton's binding energy is taken off G₀W₀'s gap from r²SCAN, which copper can make 1 eV too low. Spin–orbit coupling, phonons and the ions' screening are left out. The result missed 45 measured optical gaps above 3 eV by 0.4 eV on average, against HSE06's 0.8. It was 0.3 eV too high in d⁰ and f⁰ oxides under 5 eV, probably partly because our basis is incomplete, and averaged 0.3 too low above 5 eV. The DFT code calculates the quasiparticle levels and solves the equation. Our own scripts extrapolate both in k-points and basis, subtract the binding from the gap, and use the Wannier–Mott formula for an exciton that is too wide.", "caveats": ["No parameter was fitted to measurement, but r²SCAN is G₀W₀'s usual start here because it came nearest to measured gaps in tests, which may have included this crystal."]}, "notes": ["Optical gap by G₀W₀ and the Bethe–Salpeter equation, in the DFT code, from r²SCAN's states on its structure from r²SCAN. Spin–orbit coupling, phonons and the ions' screening are left out."], "caution": "Some of these results are doubtful; see the notes after them.", "structure": {"cell": {"a": 5.481}, "sites": [["Li", "4a", 0, 0, 0], ["Br", "4b", 0.5, 0.5, 0.5]], "relaxed_in": "r²SCAN", "starting_structure": "a measured one from the Crystallography Open Database"}, "values": {"optical_gap_by_G₀W₀_and_the_Bethe–Salpeter_equation_in_eV": 7.17, "energy_of_the_lowest_direct_exciton_by_G₀W₀_and_the_Bethe–Salpeter_equation_in_eV": 7.17, "excess_of_the_least_direct_gap_over_the_band_gap_by_G₀W₀_before_the_exciton_in_eV": 0, "binding_energy_of_the_exciton_that_the_optical_gap_counts_in_eV": 0.6, "band_gap_by_G₀W₀_before_the_exciton_in_eV": 7.77, "is_found_to_have_a_dark_or_weak_lowest_exciton_with_no_bright_line_within_0.4_eV_(counted_as_no_if_its_brightness_isn't_calculated)": false}, "notes_on_the_results": {"notes": ["Band gap by G₀W₀: 7.77 eV, direct, at Γ. Other k-points, in another valley or along a flat band, lie so near an edge in energy that whether the gap is direct is too close to tell. Taken at face value, the valence band is about as high at a point near k = (0.18, 0.18, 0) as at Γ. Here k is in the reciprocal axes of the conventional cell.", "On r²SCAN's bands, all moved by one shift, the equation binds the lowest singlet exciton by 0.62 eV below the least direct gap, with an electronic permittivity of 2.87 in the random-phase approximation, after numerical corrections to the 0.57 and 0.56 eV that meshes of 1000 and 2197 k-points give. On G₀W₀'s own levels, by a run on a coarse mesh, that becomes 0.60 eV.", "The lowest singlet (3 states alike) is bright.", "Optical gap: 7.17 eV, with a numerical error of about 0.07 eV."], "on_the_method": {"uncertainty_of_the_calculation": {"optical gap": "0.07 eV"}}}, "run_times": {"this_calculation": ["G₀W₀@r²SCAN quasiparticle energies with their ground state, 6 runs (2 atoms): from 3 s (2×2×2 k-mesh, 98 bands, 100 eV screening cutoff) to 74 s (2×2×2 k-mesh, 1,383 bands, 600 eV screening cutoff) on 4 vCPUs (Intel Xeon), summing to 2.2 min.", "r²SCAN single point with band energies, 3 runs (2 atoms): from 1 s (6×6×6 k-mesh, bands at 9 k-points) to 1 s (1,024 k-points, bands at 20 k-points) on 4 vCPUs (Intel Xeon), summing to 3 s.", "r²SCAN DFPT permittivity and Born charges with their ground state (2 atoms, 7×7×7 k-mesh, 8×8×8 k-mesh for the field's response in a reduced basis, 12×12×12 k-mesh for the sum of the electric susceptibility): 8 s on 4 vCPUs (Intel Xeon).", "BSE@r²SCAN singlet and triplet excitons with their ground state and RPA screening, 5 runs (2 atoms): from 2 s (5×5×5 k-mesh, 3 valence and 1 conduction band, 33 empty bands in the screening, 50 eV screening cutoff) to 67 s (10×10×10 k-mesh, 3 valence and 1 conduction band, 33 empty bands in the screening, 50 eV screening cutoff) on 16 vCPUs, summing to 2.2 min.", "BSE@G₀W₀@r²SCAN singlet exciton with its quasiparticle energies and ground state (2 atoms, 5×5×5 k-mesh, 3 valence and 1 conduction band, 93 empty bands in the screening, 100 eV screening cutoff): 3 s on 16 vCPUs (Intel Xeon).", "Together these used 46 vCPU-minutes."]}}